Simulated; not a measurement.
{"material": "amorphous SiO₂/largely crystalline HfO₂ with an oxide layer of 75% Al and 25% Sn", "family": "dipole layers between amorphous silica and largely crystalline hafnia", "design": {"dopant": "Sn", "codopant": "Al", "share": 75}, "added_cations_1e14_per_cm2": {"Al": 5.44, "Sn": 1.81}, "method": "Learned potentials made this structure. NEP89 quenched the two films, and PET-MAD relaxed them, and then, with every mass set to 25 u, melted the middle of the stack at 5000 K, held it at 3200 K for 4.5 ps, cooled it to 1400 K in 9 ps and then to 100 K, and relaxed it. r²SCAN in our DFT code at 500 eV (PAW, Γ point, dipole correction) then relaxed it for up to 12 steps, towards 0.12 eV/Å. Atoms tagged 0 stayed where the potentials put them, and those tagged 2 moved as one body. The undoped stacks' and crystalline oxides' values were calculated beforehand in our DFT code, with the same PAW files. A threshold shift is the vacuum step of a blank, which is the same stack with a layer of HfO₂, less this stack's.", "check_against_measurements": {"summary": "This method missed its check against measured shifts twice. At first, against the stack with no layer, only three of La, Al, Y, Mg and Sc had the right sign, where four were asked. The blank was brought in after that, and Ti, Ta, Sr and three lanthanides were tried, the last with Y standing in for them in the melt. Differences between layers were then 0.32 V off (root mean square), where 0.25 was allowed and predicting no change gives 0.44. Against the blank, ten of the 11 shifts were too negative, and two of the three measured as positive weren't reproduced. The most negative shift was about twice the largest reported for it, and for the four new elements with negative measured shifts, differences were no better than predicting none. So the check supports a large change's direction, and not its size. Most measured doses are unknown, and two values are inferred from abstracts. The other elements, and the gap, thickness and energy, are unchecked.", "properties": {"threshold shift": {"bar": "missed, with differences between layers 0.32 V off, where 0.25 was allowed and predicting no change gives 0.44, and two of three measured positive shifts not reproduced", "least_change_taken_as_resolved": "0.75 V"}}}, "limits": "There is no silicon channel, gate metal or fixed charge, and the layer was put at the interface by hand. The potentials have no explicit long-range electrostatics. PET-MAD's energies favour large dipoles more than r²SCAN's do, so it probably exaggerates differences between layers. The slab's free faces can set its gap. The melt's height is fixed by an assumed volume for each oxide, which the added thickness mostly repeats.", "zero_of_the_shifts": "The blank only adds HfO₂ to HfO₂, which should shift nothing, yet its vacuum step lies 0.26 ± 0.05 V from that of the stack with no layer, for an unknown cause. So the zero of these shifts is unsure by about that much, and those from the blank were mostly more negative than the measured ones. This layer's mean shift is negative from the blank and positive from the stack with no layer, so the calculation doesn't show which way it moves a threshold.", "cells": 117, "threshold_shift_V": {"mean": -0.05, "standard_error": 0.076}, "added_thickness_angstrom": {"mean": 2.18, "standard_error": 0.021}, "slab_gap_r2SCAN_plus_HSE06_opening_eV": {"mean": 3.981, "standard_error": 0.08}, "energy_per_cation_from_crystalline_oxide_eV": {"mean": 0.542, "standard_error": 0.031}, "single_cells_shifts_V": [-0.31, -0.43, -0.47, -0.38, 1.42, 0.42, -0.01, -0.78, -1.88, 0.95, -0.56, -0.55, 0.46, 0.68, -0.66, -0.66, -0.27, -1.45, 1.17, -1.62, 0.35, 0.46, -1.23, 0.77, 0.42, 1.8, 1.35, -0.83, -0.82, -0.96, -0.3, -1.07, -0.34, 0.24, 0.53, -0.37, -1.15, -0.59, -0.75, 1.18, 1.12, 1.49, -0.28, 0.93, -1.69, 0.1, 0.36, 0.3, 0.12, 0.05, -1.83, 0.39, -0.12, 0.09, -0.49, -1.23, -0.07, -0.31, 0.14, 0.42, -1.26, 0.32, -0.41, 0.83, 0.23, -0.21, -0.43, 0.81, -0.08, 0.19, -0.04, -0.33, 0.66, 0.94, 0.4, 1.39, -0.8, 1.35, 1.59, -0.73, -0.76, 0.15, -0.16, 0.63, 2.54, -0.61, 1.19, -0.87, 0.01, -0.04, -1.08, -0.9, 1.37, -0.24, 0.84, 0.29, -0.99, 0.26, -0.84, -0.34, -0.87, -0.1, 0.33, -0.13, -0.55, -0.75, -1.15, -0.01, 0.05, -0.22, -0.59, -0.34, -0.83, 0.11, -0.13, 1.07, 0.07], "report": "Means over 117 cells, each ± its standard error. Learned potentials melted, quenched and relaxed them, and r²SCAN relaxed their middles further.\nLeft out: 10 because the gap was under 0.2 eV; 1 because an atom of the melt reached an outer face.\nThreshold shift from the blank: −0.05 ± 0.08 V. Single cells scatter by 0.83 V, with quartiles of −0.61, −0.10 and +0.42 V.\nThat is a dipole of −0.02 ± 0.03 D for each added cation, counted positive where the hafnia's side is positive.\nFrom the stack with no layer, the shift would be +0.25 ± 0.08 V. The check against measurements didn't settle which zero is better. The two zeros give opposite signs here.\nFormal ionic charges on the same atoms, with no electronic screening, would give −0.99 ± 0.32 V from the blank.\nIn 3 of the cells, HSE06 at fixed atoms moves the shift by −0.03 ± 0.01 V. That isn't included.\nMeasured with Al alone, in other stacks: +40 mV for each 10¹⁴/cm² (Suarez-Segovia et al., IEEE Electron Device Letters), and +0.12 V for 0.56 nm of its oxide (Zheng et al., IEEE Transactions on Electron Devices, 2022).\nNo measured shift was compared for Sn.\nAl: effective coordination number 4.1, with Al–O bonds of 1.79 Å. Of its oxygens, 37% also bind Si and 59% Hf. Its depths have a standard deviation of 1.9 Å.\nSn: effective coordination number 4.7, with Sn–O bonds of 2.02 Å. Of its oxygens, 36% also bind Si and 54% Hf. Its depths have a standard deviation of 1.8 Å.\nAgainst the stack with no layer, Si–O–Si bridges change by −2.3 ± 0.3 a cell, and oxygens on just one Si by +4.7 ± 0.5. Against the blank, whose HfO₂ itself opens about two bridges, they change by −0.3 ± 0.3 and +0.7 ± 0.5.\nCells with an O–O bond: 2.\nThickness added to the stack with no layer: +2.18 ± 0.02 Å. The melt was held 2.14 Å taller, by an assumed 29.5 Å³ for each added cation with its oxygen, so this thickness mostly repeats an input.\nGap of the whole slab: 3.98 ± 0.08 eV, against 5.10 in the blank. It is r²SCAN's mean of 2.95 eV, plus the 1.04 eV that HSE06 adds in 3 of the cells.\nIn r²SCAN the highest filled state lies 95% on O, with 29% in the two unmelted outer layers. In r²SCAN the lowest empty state lies 55% on O, 30% on Sn, 9% on Hf, with 7% in the two unmelted outer layers. A state's shares are as our DFT code divides it among the atoms, and another division would give other shares.\nEnergy to take in a cation from Al₂O₃ (space group 167, relaxed in r²SCAN in VASP) and SnO₂ (space group 136, relaxed in r²SCAN in VASP): +0.54 ± 0.03 eV. It includes what the fast quench leaves in the glass.\nr²SCAN's root mean square force on the melted atoms was 0.23 eV/Å before it relaxed them. The largest force left in a cell has a median of 0.10 eV/Å, and is at most 3.18.", "run_times": ["melt and quench of 2 cells with the learned potential PET-MAD, 64 runs (165 atoms): 2,051 to 6,573 s each on 4 vCPUs (AMD EPYC, Intel Xeon).", "r²SCAN relaxation in our DFT code, 127 runs (165 atoms): 98 to 1,062 s each on 16 vCPUs (AMD EPYC, Intel Xeon).", "HSE06 single point in our DFT code, 3 runs (165 atoms): 389 to 684 s each on 16 vCPUs (AMD EPYC)."]}